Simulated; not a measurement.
{"formula": "CsNaMg2Sb2", "space_group": "P4mm", "property": "band gap", "method": {"name": "HSE06, without phonons or spin–orbit coupling, but for the values that name the coupling", "program": "dft", "known_error": "In our tests on 150 semiconductors to which it gave 1 to 4 eV, HSE06 missed the measured gap by 0.3 eV on average, and was up to about 1 eV too narrow in ionic ones."}, "notes": ["The change that spin–orbit coupling makes to the gap is from HSE06 made self-consistent with it.", "In our tests on 16 gaps under 4 eV, HSE06 with the coupling was 0.2 eV narrower than measured on average, and it can be 1 eV narrower in an ionic crystal."], "structure": {"cell": {"a": 4.727, "c": 9.102}, "sites": [["Cs", "1a", 0, 0, 0], ["Na", "1b", 0.5, 0.5, 0.3539], ["Mg", "2c", 0.5, 0, 0.6214], ["Sb", "1a", 0, 0, 0.4273], ["Sb", "1b", 0.5, 0.5, 0.7978]], "relaxed_in": "r²SCAN+rVV10", "starting_structure": "a calculated one from the Open Quantum Materials Database"}, "values": {"band_gap_eV": 1.42, "gap_type": "indirect", "valence_top_at": "Z", "conduction_bottom_at": "Γ", "least_direct_gap_eV": 1.5, "least_direct_gap_at": "Γ", "band_gap_with_spin_orbit_eV": 1.21, "least_direct_gap_with_spin_orbit_eV": 1.29}, "ground_state": {"method": "r²SCAN+rVV10", "program": "dft", "energy_above_hull_meV_per_atom": 36, "band_gap_eV": 1.25, "band_gap_with_spin_orbit_eV": 1.05, "magnetic_order": "none"}, "run_times": {"this_property": ["HSE06 single point with band energies, 2 runs (6 atoms, bands at 1 k-point): 8 s (18 k-points) and 16 s (64 k-points) on 16 vCPUs (Intel Xeon).", "HSE06+SOC single point with band energies (6 atoms, 18 k-points, bands at 1 k-point): 28 s on 16 vCPUs (Intel Xeon).", "Together these used 14 vCPU-minutes."]}}